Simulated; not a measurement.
{"formula": "Ca2Rh5B4", "space_group": "Fmmm", "property": "optical response and colour of a metal", "method": {"name": "r²SCAN", "program": "dft", "known_error": "In our tests on 21 metals, its reflectance near 633 nm missed the measured one by 4 percentage points in the median, but by 19 to 28 in copper, TiN and AuAl₂, and in an earlier test by 38 in VN."}, "notes": ["The spectrum is that of independent particles, without local fields or spin–orbit coupling. The free electrons' damping isn't calculated, but taken as 0.1 eV. The transitions between bands are smeared by 0.1 eV, and their lifetimes, which would smooth peaks and dips, are left out.", "A reflectance is a flat surface's at normal incidence, and the colour is that of its mirror reflection in daylight. They and ε are means over polarisations. The film is free-standing and has that mean ε, and the sunlight is AM1.5G. The sphere is far smaller than the wavelength, and a value for a range is a mean over photon energy.", "The lowest plasmon is taken as the first energy at which ε₁ rises through zero with an ε₂ under 2, or under 5 if that zero is sharp. The strongest peak of energy loss can lie far higher. Over 8 eV ε₁ often grazes zero, so the plasmon can be many eV wide, and another zero could have counted. Its energy hasn't been tested against measurement."], "structure": {"cell": {"a": 5.469, "b": 9.77, "c": 11.207}, "sites": [["Ca", "8i", 0, 0, 0.3574], ["Rh", "4a", 0, 0, 0], ["Rh", "8e", 0.25, 0.25, 0], ["Rh", "8f", 0.25, 0.25, 0.25], ["B", "16m", 0, 0.1613, 0.1304]], "relaxed_in": "r²SCAN", "starting_structure": "a measured one from the Crystallography Open Database"}, "values": {"unscreened_plasma_energy_of_free_electrons_eV": 3.49, "least_unscreened_plasma_energy_over_polarisations_eV": 3.27, "polarisation_of_plasmon_and_onset": "along c", "lowest_plasmon_eV": 14.63, "interband_onset_eV": null, "reflectance_percent": {"450 nm": 44, "550 nm": 48, "633 nm": 54, "650 nm": 55}, "permittivity_at_633_nm": {"ε1": -1.5, "ε2": 18}, "interband_ε2": {"0.5 eV": 28, "0.75 eV": 24, "1 eV": 18, "1.25 eV": 21, "1.5 eV": 25, "2 eV": 17, "3 eV": 11, "5 eV": 7.3}, "plasmonic_quality_−ε1/ε2_at_633_nm": 0.08, "colour_CIELAB": {"L*": 75, "a*": 1, "b*": 5, "C*": 5}, "sunlight_absorbed_by_an_opaque_piece_percent": 48, "daylight_through_a_10_nm_film_percent": 28, "width_of_hyperbolic_range_eV": 0.0, "absorption_of_a_small_sphere_in_water_um2_per_um3": {"400 to 700 nm": 18, "700 to 1350 nm": 4.9}, "mean_interband_ε2_from_800_to_2500_nm": 22}, "ground_state": {"method": "r²SCAN", "program": "dft", "energy_above_hull_meV_per_atom": 4, "magnetic_order": "none"}, "notes_on_the_results": {"notes": ["The free electrons' plasma energy is 3.49 eV (3.4 along a, 3.3 along b and 3.8 along c). The plasmon is given for light polarised along c, where the crystal conducts best. That polarisation's ε₁ first rises through zero at 0.89 eV, but with an ε₂ of 21 that is too damped to count as a plasmon. The lowest zero that is sharp, or has little loss, is the plasmon at 14.63 eV.", "Up to 8 eV, the mean ε₂ of the transitions between bands has a local peak of 27 at 1.6 eV. For light polarised along c, the ε₂ of the transitions between bands is already over 1 at 0.3 eV, the lowest energy that is looked at, so no onset is given. A clear window, in which it stays under 1 just above the plasmon, is looked for only where the plasmon lies under 5 eV.", "At 633 nm, depending on the polarisation, it reflects 55% along a, 51% along b and 55% along c, a contrast of 4 points.", "The absorption of a small sphere of it in water has no strong, clear peak between 0.5 and 5 eV, but rises to 52 μm² per μm³ by 5 eV. The sphere's plasmon needs ε₁ near −3.5 and a small ε₂.", "From 5.37 eV to 7.33 eV, ε₁ is negative for one polarisation and positive for another, and that is the widest of several such stretches. But to count as hyperbolic it has to be larger in size than ε₂ in both, and no such range is 0.05 eV wide. Within that stretch it comes nearest at 6.68 eV, where ε is −0.17 + 4.9i along a, 1.8 + 5.6i along b and −1.3 + 6.3i along c."]}, "run_times": {"this_property": ["r²SCAN single point with independent-particle optics (11 atoms, 8×8×8 k-mesh, 82 empty bands): 20 min on 4 vCPUs (AMD EPYC)."]}}